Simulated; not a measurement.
{"formula": "WO3", "space_group": "P-42_1m", "property": "point defect", "of": {"defect": "N on O's site", "site": ["O", "4e", 0.2437, 0.7437, 0.5093]}, "method": {"name": "r²SCAN supercell at one k-point, searched from several starting structures in PBEsol, corrected for its size, and set against HSE06's band edges", "program": "VASP 6.6.1, with our DFT code for the band edges and the permittivity, and pydefect 0.10.1 for the correction", "known_error": "Twenty-four acceptors' levels were 0.26 eV from measured ones on average, and mostly too deep; formation energies were 0.5 eV off for Schottky and Frenkel pairs, nearly all in halides, and a like calculation of neutral oxygen vacancies was 0.8 eV off."}, "notes": ["The band edges are HSE06's, by our DFT code, 2.5 eV apart. Aligned by the mean electrostatic potential, HSE06's valence-band top lies 0.67 eV below r²SCAN's, and its conduction-band bottom 0.28 eV above r²SCAN's, whose gap is 1.52 eV with the supercell's settings. These values leave out spin–orbit coupling, which narrows the ground state's gap by 0.07 eV. Unless it is said below, a deep level stays put while those edges move, so its depth changes by that edge's shift.", "The remaining notes are on the crystal's structure and ground state.", "The gap in r²SCAN is typically 20 to 30% too narrow, by our tests."], "caution": "Some of these results are doubtful; see the notes after them.", "structure": {"cell": {"a": 7.563, "c": 3.901}, "sites": [["W", "4e", 0.2309, 0.7309, 0.0599], ["O", "4e", 0.2437, 0.7437, 0.5093], ["O", "8f", 0.0057, 0.2509, 0.005]], "relaxed_in": "r²SCAN", "starting_structure": "a calculated one from the Materials Project"}, "values": {"stable_charges": null, "transition_levels": null, "formation_energy_with_fermi_level_at_valence_band_top_eV": null, "formation_energy_with_fermi_level_in_mid_gap_eV": null}, "ground_state": {"method": "r²SCAN", "program": "our DFT code", "energy_above_hull_meV_per_atom": 0, "magnetic_order": "none"}, "notes_on_the_results": {"notes": ["Charges from +3 to −1 were calculated, in a supercell of 64 atoms whose images lie 10.7 Å apart. There, at one mean-value k-point, away from Γ, VASP relaxed 18 defect structures with PBEsol, and then, with r²SCAN, the best at each charge that the defect held. A relaxation stops, often at its first step in the second functional, once it is predicted to gain under 4 meV more in the first or 8 meV in the second, and that gain is counted. One that runs out of steps may have up to 50 meV left. The size correction (after Kumagai and Oba) uses a static permittivity of 11 to 32 by axis. Of two sites it is on the one that is lowest at a charge of −1, by 0.07 eV in PBEsol. Its other charges were started only there, and on another site its levels may differ.", "The defect's levels aren't settled, since the perfect crystal itself gains by the distortion that the defect sets off.", "What follows is what came out all the same, and none of it is settled. Started from the distortion around one of the defect's states, the perfect supercell falls by 0.18 eV in PBEsol, and each state's energy may hold a gain of that kind. As the Fermi level rises through the gap, the defect's charge goes from +3 to +2, then −1. (+3/+2) lies 1.32 eV above the valence-band top and 1.16 eV below the conduction-band bottom. (+2/−1) lies 1.56 eV above the valence-band top and 0.92 eV below the conduction-band bottom. It takes more than one electron at once (negative U), and there the charge +1 lies 0.56 eV higher and 0 lies 0.30 eV higher.", "At a charge of −1, it has 2 W at 1.72 to 2.09 Å, where O had 2 W at 1.76 to 2.15 Å. At a charge of +2, with one unpaired electron and 77% of the atoms' spin on one N and one O, it has 1 O at 1.33 Å, where O had 1 W at 1.76 Å (of which 1 W is now 2.08 Å away), and one O atom has moved 1.3 Å towards the defect's site. At a charge of +3, it has 1 O at 1.23 Å, where O had 1 W at 1.76 Å (of which 1 W is now 2.27 Å away), and one O atom has moved 1.5 Å towards the defect's site.", "Formation energy, not settled: 2.64 eV with the Fermi level in mid-gap (−1.07 eV at the valence-band top and 2.44 eV at the conduction-band bottom), under the conditions of growth that favour the defect most, with chemical potentials, counted from the elements at 0 K, of −1.03 eV for N and −2.15 eV for O, in equilibrium with N₂ gas at 1000 K and 1 bar and solid W₉O₂₆ (structure by analogy). Where the energy is below zero, the defect would form until it had moved the Fermi level.", "At a charge of −1 the defect can capture a hole from the valence-band top, which frees 1.25 eV. Its luminescence isn't settled, since its levels aren't, so these numbers are only for information. The atoms then move, by 2.0 amu^½ Å in mass-weighted distance, and give 0.69 eV to phonons, so the emission peaks at 0.56 eV. Of that relaxation, 0.22 eV is the correction for the cell's size, mostly for the ions' polarisation beyond it. The motion and its forces are only those within the cell. By the forces that set off that motion, the phonons' mean energy is 68 meV, and so the Huang–Rhys factor is 10. That makes the band 0.51 eV wide at half its height in the cold, and 0.55 eV at 300 K. The two states' parabolas cross 0.12 eV up, which is the classical barrier to capture without light. Any error in HSE06's gap passes into these energies. This capture is at the level (0/−1), 1.25 eV above the valence-band top and 1.22 eV below the conduction-band bottom. That isn't among the levels above, since the state at a charge of 0 misses being stable by 0.30 eV where it comes nearest. In that state, with one unpaired electron and 47% of the atoms' spin on one N, it has 2 W at 1.82 to 2.13 Å, where O had 2 W at 1.76 to 2.15 Å.", "No charge more positive than +3 was calculated, though it may reach one, so a level may be missing, and the formation energy too high. Only the nearest neighbours are listed, so longer bonds may be left out.", "Another form of this crystal is 4 meV per atom lower, so this one may be unstable to a distortion that this supercell can't hold."]}, "run_times": {"this_property": ["Our DFT code, r²SCAN single point (16 atoms, 54 k-points): 10 s on 4 vCPUs (AMD EPYC).", "Our DFT code, HSE06 single point with band energies (16 atoms, 54 k-points, bands at 1 k-point): 31 s on 16 vCPUs (AMD EPYC).", "Our DFT code, r²SCAN single point with band energies (16 atoms, 108 k-points, bands at 4 k-points): 14 s on 4 vCPUs (AMD EPYC).", "Our DFT code, r²SCAN DFPT Γ-point phonons, permittivity and Born charges with their ground state (16 atoms, 72 k-points, further k-points of its own for the field's response): 56 s on 16 vCPUs (AMD EPYC).", "pydefect, finite-size charge corrections, 20 runs: 1 to 3 s each on 4 vCPUs (AMD EPYC), summing to 40 s.", "Its runs, timed or not, include those on the perfect crystal, and any on an element, but not those behind its hull of competing phases."]}}